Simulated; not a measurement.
{"formula": "BiVO2(SeO3)2", "space_group": "P2_1/c", "property": "the gap and the moments in a hybrid functional", "method": {"name": "a hybrid functional, starting from the crystal as relaxed in r²SCAN", "program": "dft", "settings": {"hybrid": "r2SCAN0"}, "run_in": "r²SCAN0", "as_run": ["The DFT code calculated the crystal as relaxed in r²SCAN, with no atom moved, in r²SCAN0, which has 25% exact exchange at every range, with the rest of exchange and correlation from r²SCAN."], "in_general": "Bands and any moments are made self-consistent in the hybrid from the ground state's magnetic order, with atoms held and without spin–orbit coupling. The less a crystal screens, the more exact exchange it needs. In our tests against 125 nonmagnetic solids' measured gaps, HSE06 was mostly nearer where PBE0 gave under 5 eV, which averaged 0.5 too wide. PBE0 was nearer above. Beyond 6.5 eV both fell short. The DFT code gives the levels and the moments, and our own scripts find the band edges among them.", "caveats": ["Spin–orbit coupling, which is left out, may narrow this gap. In our tests on 266 insulators with bismuth, pooled over methods from PBE and r²SCAN to hybrids and G₀W₀, it took 0.45 eV off the gap in the median, and up to 1.7."]}, "notes": ["The DFT code calculated the crystal as relaxed in r²SCAN, with no atom moved, in r²SCAN0, which has 25% exact exchange at every range, with the rest of exchange and correlation from r²SCAN."], "values": {"band_gap_by_r²SCAN0_in_eV": 4.36}, "structure": {"cell": {"a": 6.836, "b": 7.13, "c": 27.323, "beta": 90.32}, "sites": [["Bi", "4e", 0.0726, 0.234, 0.2876], ["Bi", "4e", 0.3831, 0.7288, 0.3197], ["V", "4e", 0.3692, 0.0387, 0.5565], ["V", "4e", 0.394, 0.5216, 0.5583], ["Se", "4e", 0.0193, 0.2497, 0.4244], ["Se", "4e", 0.111, 0.2336, 0.1686], ["Se", "4e", 0.2096, 0.7488, 0.9565], ["Se", "4e", 0.4577, 0.7343, 0.1824], ["O", "4e", 0.0111, 0.5911, 0.8015], ["O", "4e", 0.0269, 0.564, 0.3033], ["O", "4e", 0.0424, 0.7373, 0.1352], ["O", "4e", 0.1065, 0.5617, 0.0522], ["O", "4e", 0.1122, 0.5586, 0.5561], ["O", "4e", 0.2006, 0.7443, 0.396], ["O", "4e", 0.3062, 0.2471, 0.0375], ["O", "4e", 0.3081, 0.2213, 0.2077], ["O", "4e", 0.3076, 0.7314, 0.2319], ["O", "4e", 0.3617, 0.5606, 0.4712], ["O", "4e", 0.3642, 0.558, 0.968], ["O", "4e", 0.3721, 0.0622, 0.3055], ["O", "4e", 0.373, 0.0947, 0.803], ["O", "4e", 0.4075, 0.0698, 0.6145], ["O", "4e", 0.4318, 0.0432, 0.1148], ["O", "4e", 0.4374, 0.7515, 0.5585]], "relaxed_in": "r²SCAN", "starting_structure": "a measured one from the Crystallography Open Database"}, "notes_on_the_results": {"notes": ["Band gap (r²SCAN0): 4.36 eV, indirect, from a point near k = (0.5, 0.46, −0.1) to Γ. The least direct gap is 4.59 eV, at the zone-boundary point k = (0.5, 0, 0). Spin–orbit coupling, which is left out, may narrow this gap. In our tests on 266 insulators with bismuth, pooled over methods from PBE and r²SCAN to hybrids and G₀W₀, it took 0.45 eV off the gap in the median, and up to 1.7. r²SCAN's own gap is 2.53 eV, and its least direct gap is 2.71 eV. Here k is in the reciprocal axes of the conventional cell."]}, "run_times": {"this_calculation": ["r²SCAN0 single point with band energies (96 atoms, 9 k-points, bands at 3 k-points): 5.4 min on 32 vCPUs (Intel Xeon)."]}}